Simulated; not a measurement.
{"formula": "NiTe2O5", "space_group": "Pnma", "property": "refractive index and optical absorption", "method": {"name": "r²SCAN+U by independent particles, moved to HSE06's gap, without excitons, local fields, phonons or spin–orbit coupling", "program": "dft", "known_error": "We have no test on magnets, and in our tests on 54 other crystals with direct gaps over 1.2 eV, it missed the refractive index measured below the gap by 3% on average."}, "notes": ["In a magnet one shift for all transitions is crude, and those within an ion's own shell, which colour many such crystals, are missing. If p, d or f levels of Te form a band edge, spin–orbit coupling mixes them, which can brighten a weak or forbidden transition, though not one that parity forbids, and can shrink the spread between polarisations.", "Spin–orbit coupling, which is left out, narrows the band gap by an estimated 0.06 eV, and may move the onsets by as much.", "The onsets share the error of HSE06's gap. In our tests on 44 magnetic insulators of 3d metals, HSE06 missed the measured gap, mostly an edge of absorption, by 0.7 eV on average, and was usually too wide.", "Coordinates of k are in the reciprocal axes of the conventional cell.", "The remaining notes are on the crystal's structure and ground state.", "In our tests on oxides of divalent Mn or Ni, the gap in r²SCAN with a U was mostly too narrow, by up to 1.8 eV.", "r²SCAN+U can choose the wrong magnetic order, or give one to a crystal that really has none."], "structure": {"cell": {"a": 8.915, "b": 12.133, "c": 8.511}, "sites": [["Ni", "8d", 0.0184, 0.1228, 0.0152], ["Te", "4c", 0.107, 0.25, 0.7002], ["Te", "4c", 0.3363, 0.25, 0.1811], ["Te", "8d", 0.1485, 0.5128, 0.3381], ["O", "4c", 0.1243, 0.25, 0.1541], ["O", "4c", 0.4685, 0.25, 0.6309], ["O", "8d", 0.0091, 0.6286, 0.4021], ["O", "8d", 0.1162, 0.5137, 0.1198], ["O", "8d", 0.1534, 0.6302, 0.8218], ["O", "8d", 0.1906, 0.1129, 0.8533]], "relaxed_in": "r²SCAN+U (U = 2.4 eV on Ni)", "starting_structure": "a measured one from the Crystallography Open Database"}, "values": {"refractive_index_at_long_wavelengths": 2.13, "electronic_permittivity": 4.52, "refractive_index_at_589_nm": 2.2, "refractive_index_at_589_nm_by_polarisation": {"along a": 2.21, "along b": 2.27, "along c": 2.12}, "birefringence_at_long_wavelengths": 0.121, "birefringence_at_589_nm": 0.143, "abbe_number": 20, "onset_of_direct_absorption_at_1_per_μm_eV": 3.89, "onset_above_band_gap_eV": 0.03, "onset_of_direct_absorption_at_10_per_μm_eV": 4.13, "direct_absorption_at_589_nm_per_μm": 0, "efficiency_of_an_ideal_solar_cell_0.5_μm_thick_by_direct_absorption_percent": 0.1}, "ground_state": {"method": "r²SCAN+U", "program": "dft", "energy_above_hull_meV_per_atom": 8, "magnetic_order": "antiferromagnetic"}, "notes_on_the_results": {"notes": ["Every transition is moved up by 0.75 eV, which makes the least direct gap 3.86 eV, as in HSE06. That is also its band gap.", "The transition across r²SCAN+U's least direct gap, at the zone-boundary point k = (0, 0, 0.5), is weak: its Kane energy 2|p|²/m is 0.50 eV, as a mean over polarisations (1.4 along a, 0.00 along b and 0.11 along c). The first transition at that point whose mean Kane energy is 1 eV or more lies 0.61 eV higher.", "Some polarisation reaches 1 per μm at 3.86 eV, and at 4.06 eV all of them do, a spread of 0.20 eV. By axis, it is first reached at 3.86 eV along a, 4.01 eV along b and 4.06 eV along c.", "Up to 11 eV, the mean ε₂, smoothed by 0.1 eV, has a peak of 5.6 at 6.8 eV."]}, "run_times": {"this_property": ["HSE06 single point with band energies (64 atoms, 4 k-points, bands at 5 k-points, spin-polarised): 2.2 min on 32 vCPUs (AMD EPYC).", "r²SCAN+U single point with independent-particle optics (64 atoms, 54 k-points, 234 empty bands, k·p interpolation between the k-points, spin-polarised): 36 min on one H100 GPU.", "r²SCAN+U single point with independent-particle optics (64 atoms, 54 k-points, 1 k-point for the optics, 141 empty bands, spin-polarised): 12 min on 16 vCPUs (AMD EPYC).", "Together these used 4.5 vCPU-hours and 36 min of an H100."]}}